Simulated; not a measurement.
{"formula": "Sc3CuC4", "space_group": "Immm", "property": "relaxed structure and formation energy", "method": {"name": "r²SCAN", "program": "dft", "known_error": "On alloys and other crystals with few anions or none in our tests, it missed measured formation enthalpies by 0.05 eV per atom and volumes by 1.5% on average. Its competing phases and elements may have used any of our builds. Put on one zero, their energies agreed within 0.13 meV per atom in nine of ten, but about one magnetic run in fifty ended in another state."}, "notes": ["A learned potential took the relaxation's first steps, and DFT finished it. No distortion of lower symmetry was looked for, except any that an order of spins or orbitals brings, so the crystal may be unstable against one.", "The hull is built from a list of measured and predicted phases of these elements, in the same method. Most of those were relaxed by a learned potential and then loosely by DFT, which in a few left the potential's cell as it was.", "In our tests the cohesive energies of 22 transition metals missed by 0.4 eV per atom on average, and a compound carries its elements' errors in proportion.", "The states at the Fermi level are averaged over about 0.1 eV.", "A label such as Sc1 counts that element's sites, in the structure's order.", "The formation energy is relative to hcp Sc (ferromagnetic in r²SCAN, unlike the real metal; the moments lower that metal by about 40 meV per Sc atom), fcc Cu and graphite.", "Our list of phases has no other structure of this formula, so none was compared."], "structure": {"cell": {"a": 3.388, "b": 4.466, "c": 12.116}, "sites": [["Sc", "2a", 0, 0, 0], ["Sc", "4j", 0.5, 0, 0.3141], ["Cu", "2c", 0.5, 0.5, 0], ["C", "8l", 0, 0.342, 0.3702]], "relaxed_in": "r²SCAN", "before_relaxation": {"source": "a calculated one from the Alexandria database", "space_group": "Immm", "cell": {"a": 3.37, "b": 4.503, "c": 12.231}, "sites": [["Sc", "2a", 0, 0, 0], ["Sc", "4j", 0.5, 0, 0.3142], ["Cu", "2c", 0.5, 0.5, 0], ["C", "8l", 0, 0.3432, 0.3694]]}}, "values": {"formation_energy_eV_per_atom": -0.436, "energy_above_hull_meV_per_atom": 49, "cohesive_energy_eV_per_atom": 6.24, "band_gap_eV": 0.0, "states_at_fermi_level_per_eV_per_atom": 0.32, "unenhanced_sommerfeld_coefficient_mJ_per_K2_per_mol_of_atoms": 0.74, "density_g_per_cm3": 4.46, "volume_Å3_per_atom": 11.46, "magnetic_order": "none", "dimensions_of_bonding": 3, "is_polar": false, "nearest_neighbours_Å": {"C–C": 1.41, "Cu–C": 2.19, "Sc–C": 2.34}, "neighbours": {"Sc1": "8 C at 2.42 Å, 4 Cu at 2.80 Å and 6 Sc (4 at 3.17 and 2 at 3.39 Å)", "Sc2": "6 C (2 at 2.34 and 4 at 2.38 Å), 2 Cu at 2.82 Å and 8 Sc (2 at 3.17, 4 at 3.21 and 2 at 3.39 Å)", "Cu": "4 C at 2.19 Å and 8 Sc (4 at 2.80 and 4 at 2.82 Å)", "C": "1 C at 1.41 Å, 1 Cu at 2.19 Å and 5 Sc (1 at 2.34, 2 at 2.38 and 2 at 2.42 Å)"}, "shortest_distances_of_other_pairs_Å": {"Cu–Cu": 3.39}, "lowest_mixture_of_other_formulas": [{"formula": "Sc3C4", "space_group": "P4/mnc", "share_of_atoms": 0.875, "formation_energy_eV_per_atom": -0.554, "structure_is_from": "the Materials Project"}, {"formula": "Cu", "share_of_atoms": 0.125}], "energy_above_that_mixture_meV_per_atom": 49}, "notes_on_the_results": {"notes": ["Through its 8 C, Sc1 shares faces with 2 Sc, edges with 8 Sc and 4 Cu, and corners with 8 Sc. Through its 6 C, Sc2 shares edges with 10 Sc and 2 Cu, and corners with 4 Sc (Sc–C–Sc 151°) and 2 Cu. Through its 4 C, Cu shares edges with 8 Sc, and corners with 4 Sc.", "No lower state came from starting with parallel spins."]}, "run_times": {"relaxation_and_ground_state": ["The learned potential PET-MAD, first guess at the structure, which DFT may not use (8 atoms): 16 s on 4 vCPUs (AMD EPYC).", "r²SCAN single point, 5 runs (8 atoms): from 9 s (135 k-points, spin-polarised) to 13 s (960 k-points) on 4 vCPUs (AMD EPYC), summing to 55 s.", "r²SCAN relaxation (8 atoms, 405 k-points, 7 steps): 7 s on 16 vCPUs (AMD EPYC).", "r²SCAN single point with band energies (8 atoms, 480 k-points, bands at 408 k-points): 7 s on 16 vCPUs (AMD EPYC).", "Together these used 8.5 vCPU-minutes."]}}